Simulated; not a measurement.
{"formula": "Ba2Ag4Sn3Ge", "space_group": "P-4m2", "property": "Bader charges", "method": {"name": "r²SCAN, with Bader's analysis of the density", "program": "our DFT code", "known_error": "In our tests on over 100 crystals, our DFT code's and VASP's mean charges of an element differed by 0.01 e in the median, and by about 0.3 e at most, in perchlorates, where our DFT code's match a calculation with all the electrons."}, "notes": ["Sites are numbered by element in the order of the structure's list, and are given only where an element's atoms differ by 0.05 e or more.", "A Bader charge is not an oxidation state: in a salt it's usually smaller, and in an alloy it also counts how the atoms share the space.", "Our own script averages the atoms' charges, and gives any maximum of the density on a bond between two like atoms of a non-metal or metalloid to those atoms.", "Electrons between the atoms, as in an electride, count as an atom's unless the density has a maximum there.", "The values leave out spin–orbit coupling."], "structure": {"cell": {"a": 4.792, "c": 11.357}, "sites": [["Ba", "2g", 0, 0.5, 0.2523], ["Ag", "1a", 0, 0, 0], ["Ag", "1b", 0.5, 0.5, 0], ["Ag", "2g", 0, 0.5, 0.6257], ["Sn", "1c", 0.5, 0.5, 0.5], ["Sn", "2g", 0, 0.5, 0.8719], ["Ge", "1d", 0, 0, 0.5]], "relaxed_in": "r²SCAN", "starting_structure": "a calculated one from the Alexandria database"}, "values": {"mean_charges_e": {"Ba": 1.29, "Ag": -0.47, "Sn": -0.13, "Ge": -0.31}, "charges_of_unlike_sites_e": {"Ag1": -0.43, "Ag2": -0.42, "Ag3": -0.51, "Sn1": -0.02, "Sn2": -0.19}, "mean_basin_volumes_Å3": {"Ba": 27.7, "Ag": 24.1, "Sn": 28.0, "Ge": 24.9}}, "ground_state": {"method": "r²SCAN", "program": "our DFT code", "energy_above_hull_meV_per_atom": 57, "magnetic_order": "none"}, "run_times": {"this_property": ["Our DFT code, r²SCAN single point with Bader charges (10 atoms, 384 k-points): 55 s on 4 vCPUs (AMD EPYC)."]}}